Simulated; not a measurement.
{"formula": "Ba3Ag2Au4", "space_group": "C2/m", "property": "relaxed structure and formation energy", "method": {"name": "r²SCAN", "program": "our DFT code", "known_error": "On alloys and other crystals with few anions or none in our tests, it missed measured formation enthalpies by 0.05 eV per atom and volumes by 1.5% on average. Its competing phases and elements may have used any of our builds. Put on one zero, their energies agreed within 0.13 meV per atom in nine of ten, but about one magnetic run in fifty ended in another state."}, "notes": ["A learned potential took the relaxation's first steps, and DFT finished it. No distortion of lower symmetry was looked for, except any that an order of spins or orbitals brings, so the crystal may be unstable against one.", "The values with spin–orbit coupling rest on a further run, with no atom moved. All the others leave it out. In our tests on six compounds, our DFT code and VASP differed by 0.01 eV per atom on average in the coupling's effect on the formation energy.", "The hull is built from a list of measured and predicted phases of these elements, in the same method. Most of those were relaxed by a learned potential and then loosely by DFT, which in a few left the potential's cell as it was.", "In our tests the cohesive energies of 22 transition metals missed by 0.4 eV per atom on average, and a compound carries its elements' errors in proportion.", "The states at the Fermi level are averaged over about 0.1 eV.", "A label such as Ba1 counts that element's sites, in the structure's order.", "The formation energy is relative to bcc Ba, fcc Ag and fcc Au.", "Our list of phases has no other structure of this formula, so none was compared."], "structure": {"cell": {"a": 11.95, "b": 4.828, "c": 9.405, "beta": 107.67}, "sites": [["Ba", "2a", 0, 0, 0], ["Ba", "4i", 0.3362, 0, 0.3293], ["Ag", "4i", 0.3853, 0, 0.7185], ["Au", "4i", 0.0599, 0, 0.3912], ["Au", "4i", 0.2801, 0, 0.9438]], "relaxed_in": "r²SCAN", "before_relaxation": {"source": "a calculated one from the Alexandria database", "space_group": "C2/m", "cell": {"a": 12.062, "b": 4.88, "c": 9.528, "beta": 108.19}, "sites": [["Ba", "2a", 0, 0, 0], ["Ba", "4i", 0.3368, 0, 0.329], ["Ag", "4i", 0.3842, 0, 0.7182], ["Au", "4i", 0.0604, 0, 0.3925], ["Au", "4i", 0.2805, 0, 0.9447]]}}, "values": {"formation_energy_eV_per_atom": -0.661, "energy_above_hull_meV_per_atom": 1, "cohesive_energy_eV_per_atom": 3.5, "band_gap_eV": 0.0, "states_at_fermi_level_per_eV_per_atom": 0.31, "unenhanced_sommerfeld_coefficient_mJ_per_K2_per_mol_of_atoms": 0.73, "density_g_per_cm3": 9.09, "volume_Å3_per_atom": 28.72, "magnetic_order": "none", "formation_energy_with_spin_orbit_eV_per_atom": -0.649, "band_gap_with_spin_orbit_eV": 0.0, "states_at_fermi_level_with_spin_orbit_per_eV_per_atom": 0.33, "dimensions_of_bonding": 3, "is_polar": false, "nearest_neighbours_Å": {"Ag–Au": 2.77, "Ba–Au": 3.48}, "neighbours": {"Ba1": "8 Au (4 at 3.49, 2 at 3.53 and 2 at 3.54 Å) and 4 Ag at 3.54 Å", "Ba2": "8 Au at 3.48 to 3.52 Å and 4 Ag (1 at 3.49, 2 at 3.51 and 1 at 3.53 Å)", "Ag": "3 Au (1 at 2.77 and 2 at 2.78 Å) and 6 Ba at 3.49 to 3.54 Å", "Au1": "2 Ag at 2.78 Å, 1 Au at 2.83 Å and 6 Ba (2 at 3.51, 3 at 3.52 and 1 at 3.53 Å)", "Au2": "1 Ag at 2.77 Å, 2 Au at 2.81 Å and 6 Ba (1 at 3.48, 4 at 3.49 and 1 at 3.54 Å)"}, "lowest_mixture_of_other_formulas": [{"formula": "Ba2AgAu3", "space_group": "Fmmm", "share_of_atoms": 0.667, "formation_energy_eV_per_atom": -0.703, "structure_is_from": "Alexandria"}, {"formula": "BaAgAu", "space_group": "P-6m2", "share_of_atoms": 0.333, "formation_energy_eV_per_atom": -0.58, "structure_is_from": "OQMD"}], "energy_above_that_mixture_meV_per_atom": 1}, "notes_on_the_results": {"notes": ["The relaxed crystal is itself among the listed phases, one from Alexandria.", "No lower state came from starting with parallel spins."]}, "run_times": {"relaxation_and_ground_state": ["The learned potential PET-MAD, first guess at the structure, which DFT may not use (9 atoms): 16 s on 4 vCPUs (AMD EPYC).", "Our DFT code, r²SCAN single point, 4 runs (9 atoms): from 12 s (120 k-points, light settings) to 21 s (120 k-points, spin-polarised, light settings) on 4 vCPUs (AMD EPYC), summing to 72 s.", "Our DFT code, r²SCAN single point (9 atoms, 400 k-points): 13 s on 16 vCPUs (AMD EPYC).", "Our DFT code, r²SCAN relaxation (9 atoms, 180 k-points, 4 steps): 8 s on 16 vCPUs (AMD EPYC).", "Our DFT code, r²SCAN single point with band energies (9 atoms, 192 k-points, bands at 252 k-points): 16 s on 16 vCPUs (AMD EPYC).", "Our DFT code, r²SCAN single point with density of states (9 atoms, 81 k-points, 648-point k-mesh for the density of states): 13 s on 16 vCPUs (AMD EPYC).", "Our DFT code, r²SCAN+SOC single point with density of states (9 atoms, 81 k-points, 648-point k-mesh for the density of states): 52 s on 16 vCPUs (AMD EPYC).", "Together these used 33 vCPU-minutes."]}}